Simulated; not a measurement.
{"formula": "Ba3Au8", "space_group": "Immm", "property": "Mössbauer parameters", "of": {"nucleus": "197Au"}, "method": {"name": "r²SCAN", "program": "dft", "known_error": "Those of linear gold(I) were 11 to 38% too small, and those of square-planar gold(III) up to 1.9 mm/s off, most of all where the measured one is near zero."}, "notes": ["Spin–orbit coupling is left out, which can move the gradients at and beside Au. In our tests it moved some heavy elements' by next to nothing, and Bi's in Bi₂Se₃ by over half.", "The line was fitted to shifts from −1.47 to +2.45 mm/s, so one outside that range may be further off."], "structure": {"cell": {"a": 4.359, "b": 4.727, "c": 28.581}, "sites": [["Ba", "2a", 0, 0, 0], ["Ba", "4j", 0.5, 0, 0.3495], ["Au", "4i", 0, 0, 0.2544], ["Au", "4i", 0, 0, 0.4515], ["Au", "4j", 0.5, 0, 0.098], ["Au", "4j", 0.5, 0, 0.1929]], "relaxed_in": "r²SCAN", "starting_structure": "a calculated one from the Alexandria database"}, "values": {"sites": {"Au1": {"isomer_shift_mm_per_s": null, "quadrupole_splitting_mm_per_s": 0.89, "Vzz_1e21_V_per_m2": 7.81, "asymmetry": 0.69, "Vzz_axis": "along c"}, "Au2": {"isomer_shift_mm_per_s": null, "quadrupole_splitting_mm_per_s": 2.97, "Vzz_1e21_V_per_m2": 27.9, "asymmetry": 0.2, "Vzz_axis": "along a"}, "Au3": {"isomer_shift_mm_per_s": null, "quadrupole_splitting_mm_per_s": 3.79, "Vzz_1e21_V_per_m2": 33.8, "asymmetry": 0.6, "Vzz_axis": "along a"}, "Au4": {"isomer_shift_mm_per_s": null, "quadrupole_splitting_mm_per_s": -2.06, "Vzz_1e21_V_per_m2": -17.8, "asymmetry": 0.75, "Vzz_axis": "along c (towards a neighbouring Au)"}}}, "ground_state": {"method": "r²SCAN", "program": "dft", "energy_above_hull_meV_per_atom": 24, "magnetic_order": "none"}, "notes_on_the_results": {"notes": ["The parameters are for atoms at rest. Velocities are for the γ ray of 77.3 keV. The splitting has the sign of eQVzz, for the ground level's tabulated quadrupole moment Q of +547 mb (Stone, IAEA, INDC(NDS)-0833, 2021). A site's number counts its element's sites in the structure's order.", "At Au1 the isomer shift comes out as +2.65 mm/s.", "At Au2 the isomer shift comes out as +5.12 mm/s.", "At Au3 the isomer shift comes out as +4.70 mm/s.", "At Au4 the isomer shift comes out as +3.81 mm/s.", "By Löwdin's projections in the DFT code, Au2's d orbitals hold 9.76 electrons, and dxy + dx²−y² − (dxz + dyz)/2 − dz² is −0.01, with z along the axis of Vzz; Au3's d orbitals hold 9.75 electrons, and dxy + dx²−y² − (dxz + dyz)/2 − dz² is −0.01, with z along the axis of Vzz; Au4's d orbitals hold 9.74 electrons, and dxy + dx²−y² − (dxz + dyz)/2 − dz² is 0.00, with z along the axis of Vzz. These counts move charge from anions to cations, so they compare only between sites with like neighbours, and to about 0.03 electron. A positive imbalance makes Vzz more positive, but uneven p orbitals, which aren't counted, often outweigh it.", "The isomer shift is against a source in Pt, from the density at the nucleus by a straight line that is fitted to the measured shifts of 12 sites. It misses those by nearly a fifth of their range, so the shift isn't given as a value."]}, "run_times": {"this_property": ["r²SCAN single point with electric field gradients (11 atoms, 675 k-points): 1.9 min on 4 vCPUs (Intel Xeon).", "r²SCAN single point with electric field gradients on a coarser k-mesh as a check (11 atoms, 288 k-points): 47 s on 4 vCPUs (Intel Xeon).", "r²SCAN single point (11 atoms, 288 k-points): 46 s on 4 vCPUs (AMD EPYC).", "Together these used 14 vCPU-minutes."]}}